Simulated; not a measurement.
{"formula": "AgIrF7", "space_group": "Pnma", "property": "a calculation that gave no result", "of": {"calculation": "magnetocrystalline anisotropy", "settings": {"functional": "r2SCAN", "self-consistent": true}}, "method": {"name": "magnetocrystalline anisotropy, for the crystal as relaxed in r²SCAN", "program": "dft"}, "notes": ["The remaining notes are on the crystal's structure and ground state.", "The ground state's band edges weren't searched for again with spin–orbit coupling, so its gap with that may be too wide. The ground state's two gaps alone don't show whether spin–orbit coupling has inverted the bands.", "The magnetic orders were compared without spin–orbit coupling, which is strong on Ir, and can change which is lowest.", "r²SCAN can choose the wrong magnetic order, or give one to a crystal that really has none."], "caution": "The crystal's structure or ground state is in some doubt; see the notes after the results.", "structure": {"cell": {"a": 7.891, "b": 7.078, "c": 10.386}, "sites": [["Ag", "4c", 0.1495, 0.25, 0.245], ["Ir", "4c", 0.3057, 0.25, 0.5587], ["F", "4c", 0.0208, 0.25, 0.0154], ["F", "4c", 0.0946, 0.25, 0.6318], ["F", "4c", 0.401, 0.25, 0.2039], ["F", "8d", 0.1189, 0.5657, 0.1793], ["F", "8d", 0.2352, 0.0674, 0.4365]], "relaxed_in": "r²SCAN", "starting_structure": "a measured one from the Crystallography Open Database"}, "ground_state": {"method": "r²SCAN", "program": "dft", "energy_above_hull_meV_per_atom": 7, "magnetic_order": "antiferromagnetic"}, "notes_on_the_results": {"notes": ["The anisotropy is not settled, since in a self-consistent run the spins cant by 62°, so that the order is no longer collinear. The finest k-mesh has 36 points, with a smearing of 0.05 eV.", "The remaining notes are on the crystal's structure and ground state.", "Without a U, the gap in r²SCAN of a compound with moments on an open d shell can be several times too narrow."]}, "run_times": {"this_calculation": ["r²SCAN single point with force-theorem magnetic anisotropy, stopped by an error (36 atoms, 36 k-points, spin-polarised): 3.1 min on 16 vCPUs (AMD EPYC).", "r²SCAN single point (36 atoms, 36 k-points, spin-polarised): 70 s on 16 vCPUs (AMD EPYC).", "pymatgen, Ewald sums of magnetic dipoles: 1 s on 4 vCPUs (AMD EPYC).", "r²SCAN+SOC single point, 4 runs (36 atoms, 36 k-points): 5.0 to 17 min each on 16 vCPUs (AMD EPYC), summing to 37 min.", "Together these used 11 vCPU-hours."]}}